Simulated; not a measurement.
{"formula": "LiSc2MgHg4", "space_group": "R-3m", "property": "plasma frequency and Fermi velocity", "method": {"name": "r²SCAN", "program": "The DFT code and BoltzTraP2 26.3.1", "known_error": "In our tests on 28 metals, its plasma frequencies missed the measured ones by 13% in the median and were mostly too high, most of all in the magnets Fe and FeSn, at 1.7 and 2.6 times the measured."}, "notes": ["BoltzTraP2 interpolated the bands from 396 irreducible k-points. The sums over the Fermi surface are at 300 K, without spin–orbit coupling. The plasma frequency is Drude's, unscreened. All electrons are taken to have one mean free path λ, which isn't calculated. Correlations that make electrons heavier are left out."], "values": {"plasma_frequency_eV": 5.03, "rms_fermi_velocity_1e5_m_per_s": 7.35, "resistivity_times_mean_free_path_1e-16_ohm_m2": 14.9, "lowest_plasma_frequency_eV": 4.95, "highest_plasma_frequency_eV": 5.07, "resistivity_times_mean_free_path_along_best_axis_1e-16_ohm_m2": 14.6, "resistivity_times_mean_free_path_along_worst_axis_1e-16_ohm_m2": 15.3}, "structure": {"cell": {"a": 4.838, "c": 23.704}, "sites": [["Li", "3a", 0, 0, 0], ["Sc", "6c", 0, 0, 0.2492], ["Mg", "3b", 0, 0, 0.5], ["Hg", "6c", 0, 0, 0.1218], ["Hg", "6c", 0, 0, 0.3723]], "relaxed_in": "r²SCAN", "starting_structure": "a calculated one from the Alexandria database"}, "ground_state": {"method": "r²SCAN", "program": "dft", "energy_above_hull_meV_per_atom": 0, "magnetic_order": "none"}, "notes_on_the_results": {"notes": ["The plasma frequency is 5.07 eV in the ab plane and 4.95 along c, with a root mean square of 5.03. On their own k-mesh, these sums have 0.36 states per eV and atom at the Fermi level.", "The resistivity times λ is 14.6 × 10⁻¹⁶ Ω m² in the ab plane and 15.3 along c, with a harmonic mean of 14.9."]}, "run_times": {"this_property": ["r²SCAN single point with band energies, 2 runs (8 atoms, 256 k-points): 22 s (bands at 58 k-points) and 28 s (bands at 144 k-points) on 4 vCPUs (Intel Xeon).", "r²SCAN single point with band energies, 3 runs (8 atoms, 256 k-points): from 10 s to 22 s (both of those: bands at 320 k-points) on 16 vCPUs (Intel Xeon), summing to 42 s.", "BoltzTraP2, band interpolation and Boltzmann transport, 3 runs (8 atoms): from 6 s (4 bands, 144 irreducible k-points) to 14 s (6 bands, 396 irreducible k-points) on 4 vCPUs (AMD EPYC), summing to 27 s.", "Together these used 16 vCPU-minutes."]}}